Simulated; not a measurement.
{"subject": "Segregation of Cl in place of Ni to the coincidence interface of Si-terminated NiSi2(111) with Si-terminated 3C-SiC(111)", "series": ["Guests in place of Ni at the coincidence interface of Si-terminated NiSi2(111) with Si-terminated 3C-SiC(111), in which the guest changes", "Cl in place of Ni at the interfaces of NiSi2 (fluorite), in which the other material or the faces that meet changes"], "method": "Plane-wave PAW r²SCAN, at a cutoff of 480 eV, with no spin–orbit coupling, zero-point energy or entropy. The periodic cell has 212 sites and one guest for every 1.13 nm² of the interface, 11.4 Å from its images. Its size is fixed, and its second interface, whose atoms are held, is 12.8 Å away across the NiSi2. The learned potential PET-MAD proposed forms at the interface from 30 starts. r²SCAN relaxed 3 of those forms, mostly the likeliest to be lowest. The perfect crystal, in a cell of 96 sites, was searched likewise. Throughout, the perfect crystal included, the guest replaces one Ni atom. It may prefer another sort of site, which isn't compared here. A guest beside a vacancy wasn't tried, and a large one may lie lower there. Nor was it tried on the sites of the SiC or inside that, where it may lie lower. Relaxations ran to 0.015 eV/Å, looser than the program's default, on 4 k-points with a Gaussian smearing of 0.25 eV. Each energy is a single point on 24 k-points, at a smearing of 0.15 eV, with a search for lower electronic states, extrapolated to no smearing. In those the program solves a few k-points and interpolates to the rest, which isn't its default, and the search's trials take a coarser mesh. The other cells' meshes are about as dense. The other methods are such single points on r²SCAN's lowest structures, scaled to their own volume of NiSi2: PBEsol (390 eV, lengths × 1.0007) and RPBE (390 eV, lengths × 1.0174). Neighbours are an element's atoms up to 1.25 times as far as its nearest. A Bader charge is left out where the program warned that the basins are ill-defined. A segregation energy is a form's energy less that of the guest's lowest form in the perfect crystal, so a negative one means that the interface binds it. Whether the guest would dissolve or precipitate isn't tested.", "known_errors": "In our tests on 6 cases at interfaces, twice the area moved the lowest segregation energy by 0.04 eV on average (8% of the mean size, and at most 0.11 eV), and the change in the work of separation by 0.07 eV on average (8% of the mean size, and at most 0.18 eV). Harder searches on other potentials found a form over 0.05 eV lower, in the bulk or at the interface, in none of 20 random cases, and on the faces in 4 of 20. None of those tests had a compound wire or SiO2. ", "lab_check": "Too few measurements could be compared to pass or fail our segregation energies at interfaces. Against the only one, a loosely measured enthalpy at Al's interface with Al₂O₃, r²SCAN bound the guest too weakly, by 57% of the measured size.", "clean_interface": {"method": "r²SCAN", "surface_cells_of_wire_and_partner": [9, 13], "angle_between_their_shortest_lattice_vectors_deg": 13.9, "wire_strain_percent": 0, "partner_principal_strains_percent": [2.9, 2.9], "wire_thickness_A": 12.8, "partner_thickness_A": 10.1, "wire_atoms_in_a_full_layer": 27, "wire_atoms_added_at_the_interface": 0, "wires_outer_layers": [{"atoms": 27, "spacing_from_the_partners_first_layer_A": 2.88}], "pairs_across_the_interface": {"Ni-C": {"shortest_A": 3.58}, "Ni-Si": {"shortest_A": 2.62, "within_2.82_A": {"pairs_per_nm2": 2.7, "mean_A": 2.62}}, "Si-C": {"shortest_A": 3.05}, "Si-Si": {"shortest_A": 2.33, "within_2.66_A": {"pairs_per_nm2": 8.8, "mean_A": 2.41}}}, "a_layer_of_the_wire": "It has 3 planes, over which its values are means. The outermost plane is 2.20 Å from the partner's first layer.", "work_of_separation_J_m2": 2.63, "work_of_adhesion_against_a_perfect_face_J_m2": 2.63, "work_of_parting_one_layer_within_the_wire_J_m2": 2.3, "found_by": "learned potentials' searches over translations and the number of the wire's formula units, with the lowest forms relaxed in r²SCAN. The orientation and termination were chosen, and the interface was kept sharp."}, "in_the_perfect_crystal": [{"form": "in place of Ni", "r²SCAN": {"site_without_the_guest": {"neighbours": "8 Si at a mean 2.33 Å", "Voronoi_volume_A3": 11.0}, "guest_off_that_site_A": 1.21, "guest_to_neighbours_A": {"Si": [2.15, 2.15, 2.44, 2.44]}, "guest_Voronoi_volume_A3": 15.1, "largest_move_of_the_host_A": 0.54, "guest_Bader_charge_e": -1.11, "guest_Hirshfeld_moment_muB": 0.0}, "PBEsol": {"guest_Hirshfeld_moment_muB": 0.0}, "RPBE": {"guest_Hirshfeld_moment_muB": 0.0}}], "at_the_interface": [{"form": "in place of Ni, 0.6 Å from the plane", "such_places_per_nm2": 2.65, "r²SCAN": {"site_without_the_guest": {"neighbours": "8 Si at a mean 2.39 Å", "Voronoi_volume_A3": 12.0}, "guest_off_that_site_A": 1.15, "guest_to_neighbours_A": {"Si": [2.1, 2.31], "C": [2.88, 3.05, 3.27]}, "guest_Voronoi_volume_A3": 17.2, "largest_move_of_the_host_A": 0.62, "guest_Bader_charge_e": -0.93, "guest_Hirshfeld_moment_muB": 0.0, "segregation_energy_eV": -2.71}, "PBEsol": {"guest_Hirshfeld_moment_muB": 0.0}, "RPBE": {"guest_Hirshfeld_moment_muB": 0.0}}, {"form": "in place of Ni, 3.0 Å from the plane (the roomiest site)", "such_places_per_nm2": 2.65, "r²SCAN": {"site_without_the_guest": {"neighbours": "7 Si at a mean 2.34 Å", "Voronoi_volume_A3": 12.6}, "guest_off_that_site_A": 1.49, "guest_to_neighbours_A": {"Si": [2.05, 2.48], "Ni": [2.76, 3.21, 3.25, 3.45]}, "guest_Voronoi_volume_A3": 17.3, "largest_move_of_the_host_A": 0.68, "guest_Hirshfeld_moment_muB": 0.0, "segregation_energy_eV": -2.0}}, {"form": "in place of Ni, 1.1 Å from the plane (the tightest site)", "such_places_per_nm2": 2.65, "r²SCAN": {"site_without_the_guest": {"neighbours": "7 Si at a mean 2.27 Å", "Voronoi_volume_A3": 11.7}, "guest_off_that_site_A": 1.2, "guest_to_neighbours_A": {"Si": [2.09, 2.4, 2.55], "C": [2.85]}, "guest_Voronoi_volume_A3": 16.1, "largest_move_of_the_host_A": 0.58, "guest_Hirshfeld_moment_muB": 0.0, "segregation_energy_eV": -1.61}}], "lowest_form": {"segregation_energy_eV": {"r²SCAN": -2.71, "PBEsol": -2.23, "RPBE": -2.49}, "agreement": "The methods agree on the sign. In r²SCAN, PBEsol and RPBE the interface binds the guest. They span 0.48 eV, or 18% of the largest."}, "cohesion": {"method": "The cell is parted between its two materials by 13 Å of vacuum, with a dipole correction, and relaxed. The change in the work of separation is the guest's energy on the faces less that in its lowest form at the interface (Rice and Wang's measure), so a positive one strengthens it and a negative one embrittles it. This is ideal brittle parting, with no plasticity, and it matters only as far as the guest gathers there. r²SCAN relaxed 2 of the potential's forms on the faces. The two materials stay joined at the cell's second interface.", "lab_check": "This sort missed its lab check, of the sign of a guest's effect on adhesion. With the guest in the lowest form that counted on either face, r²SCAN (in some cases r²SCAN+rVV10) had the right sign in 12 of 13 cases where it lowers a measured adhesion, and in 6 of 11 where it raises one (3 of 11 before we found values on oxides' faces unsound, and stopped counting them). With the guest kept on the wire's face those were 9 of 13 and 9 of 11. Most of the measurements are loose, and a bare face can be far more reactive than a real one.", "doubts": ["Some of these results are doubtful; see the notes after them."], "with_the_guest_on_the_face_of_the_wire": {"form": "2.0 Å beyond the outermost plane of the face of NiSi2, with one Ni site left empty 3.2 Å away", "r²SCAN": {"site_without_the_guest": {"neighbours": "7 Si at a mean 2.30 Å"}, "guest_off_that_site_A": 3.23, "guest_to_neighbours_A": {"Si": [2.07]}, "largest_move_of_the_host_A": 0.14, "guest_Bader_charge_e": -0.77, "guest_Hirshfeld_moment_muB": 0.0, "change_in_work_function_eV": 0.18, "segregation_energy_eV": -5.58}, "PBEsol": {"guest_Hirshfeld_moment_muB": 0.0}, "RPBE": {"guest_Hirshfeld_moment_muB": 0.0}, "change_in_work_of_separation_eV_per_guest": {"r²SCAN": -2.87, "PBEsol": -2.6, "RPBE": -2.54}, "at_this_coverage": {"r²SCAN": {"J_m2": -0.41, "percent_of_the_clean_work": -15.5}}, "agreement": "The methods agree on the sign. In r²SCAN, PBEsol and RPBE it lowers the work of this parting, which isn't the easiest. They span 0.33 eV, or 11% of the largest."}, "with_the_guest_on_the_face_of_the_other_material": {"form": "2.1 Å beyond the outermost plane of the face of SiC, with one Ni site left empty on the other face", "r²SCAN": {"site_without_the_guest": {"neighbours": "7 Si at a mean 2.30 Å"}, "guest_to_neighbours_A": {"Si": [2.07]}, "largest_move_of_the_host_A": 0.15, "guest_Bader_charge_e": -0.8, "guest_Hirshfeld_moment_muB": 0.08, "change_in_work_function_eV": 0.09, "segregation_energy_eV": -6.66}, "PBEsol": {"guest_Hirshfeld_moment_muB": 0.08}, "RPBE": {"guest_Hirshfeld_moment_muB": 0.07}, "change_in_work_of_separation_eV_per_guest": {"r²SCAN": -3.95, "PBEsol": -3.74, "RPBE": -3.61}, "at_this_coverage": {"r²SCAN": {"J_m2": -0.56, "percent_of_the_clean_work": -21.3}}, "agreement": "The methods agree on the sign. In r²SCAN, PBEsol and RPBE it lowers the work of separation of the interface. They span 0.34 eV, or 9% of the largest."}, "notes_on_the_results": {"doubts": ["In r²SCAN, PBEsol and RPBE, on the faces, the cell without the guest is magnetic, and the guest can change its moments.", "The clean NiSi2 parts more easily within itself, so this isn't where the joint would break, and its own atoms may also gain by staying on the other face."]}}, "structure": {"about": "The lowest form at the interface, relaxed in r²SCAN, in Å, from the guest outwards. The interface is normal to z.", "cell": [[11.424, 0.0, 0.0], [-5.712, 9.894, 0.0], [0.0, 0.0, 22.908]], "atoms": "Cl 0.00 0.00 0.00; Si 0.15 0.43 2.05; Si 2.01 -1.09 -0.31; Si -0.42 -1.77 -2.23; Si -2.77 -0.51 -0.60; C 0.56 -1.35 2.48; Si -0.90 2.72 -0.48; Si 1.37 1.60 -2.00; C -1.59 0.95 2.43; C 1.46 1.73 2.36; Si -0.71 -2.69 1.80; Si -0.43 0.46 -3.33; Si -2.89 -0.34 1.77; Si -2.45 1.50 -1.94; Si 2.34 -1.75 1.89; Ni 1.48 -2.88 -1.44; Ni 3.26 0.39 -1.35; Si -0.61 -3.50 -0.47; Si -1.92 2.74 1.75; Ni -2.40 -2.57 -1.47; Si 3.25 1.31 1.75; Ni 1.16 3.66 -0.90; Si 1.06 3.52 1.58; C -2.48 -2.14 2.34; Si 3.13 2.52 -0.34; C 3.68 -0.49 2.40; Si 3.39 -1.80 -2.18; Si 0.58 -1.35 4.34; Si -1.61 0.96 4.31; C -0.68 4.07 2.32; Ni -2.69 3.76 -1.34; Ni 1.42 1.61 -4.31; Ni -0.50 -1.70 -4.49; Ni -4.55 0.54 -1.51; Si 1.48 1.73 4.27; Si 1.42 -2.89 -3.70; Si 3.30 0.45 -3.61; C -0.27 -4.43 2.44; C 2.75 -3.55 2.42; C -1.18 -0.83 4.89; Ni -2.34 1.52 -4.28; Si -4.38 -1.65 -2.11; Si -2.40 -2.74 -3.69; C -4.64 0.21 2.35; Si -0.62 4.78 -1.98; C 1.90 -0.05 4.88; Si 1.37 3.77 -3.38; Si 5.19 -0.73 -0.60; Si 1.42 -0.60 -5.06; Si -4.62 2.55 -0.51; Si 3.53 -3.94 -0.56; Si -2.48 -2.12 4.26; C -0.27 2.24 4.87; Si 1.48 -4.87 1.84; C -3.69 3.25 2.39; Si 3.68 -0.53 4.28; Si -5.02 2.01 1.77; Si -0.51 2.68 -5.01; Si -4.33 0.50 -3.70; Si -2.40 -0.60 -5.19; C 2.40 4.72 2.30; Si 5.42 -1.01 1.75; Si -2.51 3.80 -3.60; Si -2.56 -4.87 -1.89; Ni 3.35 -1.72 -4.47; C 1.01 -3.11 4.87; Si -0.69 4.03 4.22; C -3.34 1.46 4.89; Si -0.29 -4.41 4.29; Ni 5.28 -2.88 -1.51; Si 2.78 -3.59 4.29; Si 4.46 -4.06 1.73; Si -4.66 0.20 4.26; C 2.82 2.97 4.86; Ni -4.31 -1.68 -4.45; Si -0.55 -3.92 -5.15; Ni -0.48 4.86 -4.32; Si -3.74 3.24 4.26; C -2.04 -3.89 4.87; Si 3.32 2.77 -5.00; C -4.24 -1.59 4.85; Si -4.43 4.94 -0.48; Si 2.38 4.74 4.21; C 4.10 -2.32 4.87; C 5.83 -2.82 2.32; Si 1.42 1.64 -6.58; Si -6.42 1.76 -1.94; Si -1.18 -0.84 6.78; Si -0.50 -1.64 -6.74; Si 5.24 -2.82 -3.73; C 5.01 0.70 4.89; Si 1.89 -0.07 6.78; C -2.44 4.53 4.83; Si -0.27 2.24 6.77; Si -4.31 2.66 -5.12; Si -2.41 1.61 -6.63; Si 3.31 -3.95 -5.15; Si 5.22 -0.56 -5.17; C 0.13 0.45 7.39; Si 1.00 -3.12 6.73; Ni 1.47 -0.57 -7.32; C -6.79 2.47 2.39; Si -3.34 1.46 6.77; Si 3.37 -1.70 -6.74; Ni -6.57 3.98 -0.85; Ni -6.25 1.64 -4.30; Si 5.85 -2.84 4.23; Ni -0.52 2.72 -7.30; C -0.76 -2.63 7.36; Si 2.81 2.96 6.76; C 2.30 -1.85 7.35; Ni -2.44 -0.55 -7.53; C -2.92 -0.33 7.38; Ni -4.37 4.85 -4.53; Si -0.45 0.53 -8.03; Si -2.05 -3.91 6.76; Si -6.24 3.90 -3.37; Si 7.14 -3.79 -0.57; C -2.02 2.77 7.34; Si -4.24 -1.60 6.76; C 3.23 1.17 7.39; Si -4.28 -1.65 -6.74; C -5.52 3.71 4.85; C 1.06 3.49 7.38; Si 4.09 -2.34 6.76; Si -0.45 4.92 -6.64; Si -6.83 2.46 4.26; Ni -0.54 -3.80 -7.51; Si 5.00 0.69 6.77; Si -2.45 4.52 6.70; Ni 3.33 2.79 -7.28; Si 7.59 -3.40 1.73; Si -7.23 4.20 1.66; Si -2.40 -4.92 -6.62; Si 3.34 0.60 -8.02; Si 1.46 -2.76 -8.16; C 1.48 -4.90 7.18; Si 1.39 3.83 -8.02; Ni -4.32 2.65 -7.47; Ni 3.41 -3.89 -7.48; Si -2.37 -2.71 -8.42; C -5.09 1.94 7.37; Ni 5.27 -0.58 -7.50; C 6.33 -4.62 4.84; C 5.43 -1.08 7.37; Si -6.21 1.64 -6.63; Si 0.08 0.47 9.29; Si -2.41 3.79 -8.16; Si -4.32 4.92 -6.79; Si -5.53 3.70 6.71; Si -4.30 0.55 -8.43; C 4.56 -4.09 7.35; Si 7.10 -3.87 -5.16; Si -0.77 -2.68 9.26; Si 2.24 -1.94 9.24; Si -2.92 -0.31 9.26; Si 1.59 -0.48 -9.65; Si -2.07 2.84 9.24; Si 3.22 1.11 9.29; C 0.46 -1.35 9.84; Si 1.09 3.50 9.29; Si -0.48 2.67 -9.65; C -1.70 1.06 9.84; C 1.47 1.69 9.88; Si -2.37 -0.49 -9.85; Ni -0.34 0.50 -10.20; Si 5.26 -2.77 -8.40; Si 6.32 -4.63 6.75; Si 1.47 -4.90 9.00; C -2.55 -2.11 9.91; Ni -8.21 4.93 -4.25; C 3.59 -0.73 9.84; Si -0.34 -3.64 -9.92; Si 3.29 2.89 -9.65; C -0.67 4.09 9.84; C -0.18 -4.43 9.74; Si -5.05 1.95 9.26; C 2.69 -3.71 9.74; Si 5.39 -1.11 9.26; Ni 3.40 0.73 -10.20; Ni 1.71 -2.66 -10.36; Si -6.21 3.86 -8.15; C -4.66 0.12 9.91; C -3.83 3.33 9.74; Ni 1.34 3.85 -10.20; Ni 7.16 -3.80 -7.50; Si 4.50 -4.08 9.26; C 7.62 -3.37 7.37; C -7.28 4.20 7.34; Si 5.27 -0.54 -9.85; C 2.50 4.75 9.84; Si -4.44 2.79 -9.92; Si 3.47 -3.97 -9.92; Ni -2.43 3.66 -10.36; Si -0.05 -1.49 -11.24; Si 1.47 1.69 -11.13; Ni -2.29 -2.57 -10.82; Si -2.14 1.48 -11.24; Ni -4.39 0.57 -10.82; Si 3.45 -1.33 -11.24; C 5.89 -2.82 9.91; Si -0.54 4.60 -11.24; C -6.82 2.34 9.84; Si -4.25 -1.60 11.45; Ni 5.36 -2.81 -10.82; Si -7.20 4.18 9.24; Si 7.64 -3.40 9.26; Si 1.47 -4.90 11.40; Si 7.21 -3.79 -9.85; Ni -6.31 4.08 -10.36; Si -6.44 1.97 -11.24; Si -8.34 4.92 -11.24"}, "run_times": ["relaxations with the learned potential PET-MAD, which propose the guest's sites, 3 runs (96 to 212 atoms): 83 to 340 s each on 16 vCPUs (AMD EPYC, Intel Xeon).", "r²SCAN relaxation, 10 runs (96 to 212 atoms): 52 to 1,122 s each on 8 vCPUs (AMD EPYC, Intel Xeon).", "r²SCAN single point, with a search for lower electronic states, in the DFT code, 2 runs (96 atoms): 416 to 860 s each on 8 vCPUs (AMD EPYC, Intel Xeon).", "PBEsol stresses of the perfect crystal, for its lattice, in the DFT code (3 atoms): 6 s on 16 vCPUs (AMD EPYC).", "PBEsol single point, with a search for lower electronic states, in the DFT code, 2 runs (96 atoms): 196 to 225 s each on 8 vCPUs (Intel Xeon).", "RPBE stresses of the perfect crystal, for its lattice, in the DFT code (3 atoms): 6 s on 16 vCPUs (AMD EPYC).", "RPBE single point, with a search for lower electronic states, in the DFT code, 2 runs (96 atoms): 199 to 258 s each on 8 vCPUs (AMD EPYC, Intel Xeon).", "r²SCAN single point, with a search for lower electronic states, in the DFT code, 4 runs (212 atoms): 668 to 1,083 s each on 16 vCPUs (AMD EPYC, Intel Xeon).", "PBEsol single point, with a search for lower electronic states, in the DFT code, 2 runs (212 atoms): 421 to 429 s each on 16 vCPUs (AMD EPYC).", "RPBE single point, with a search for lower electronic states, in the DFT code, 2 runs (212 atoms): 365 to 394 s each on 16 vCPUs (AMD EPYC, Intel Xeon).", "r²SCAN relaxation, 5 runs (212 atoms): 394 to 1,372 s each on 16 vCPUs (AMD EPYC, Intel Xeon).", "r²SCAN relaxation (212 atoms): 22 s on one H100.", "r²SCAN single point, with a search for lower electronic states, in the DFT code, 3 runs (212 atoms): 985 to 2,021 s each on 32 vCPUs (AMD EPYC, Intel Xeon).", "r²SCAN relaxation (212 atoms): 23 s on one H200.", "r²SCAN single point, with a search for lower electronic states, in the DFT code (212 atoms): 43 s on one H200.", "r²SCAN single point, with a search for lower electronic states, in the DFT code, 2 runs (212 atoms): 37 to 82 s each on one H100.", "PBEsol single point, with a search for lower electronic states, in the DFT code, 2 runs (212 atoms): 24 to 62 s each on one H100.", "PBEsol single point, with a search for lower electronic states, in the DFT code (212 atoms): 25 s on one H200.", "RPBE single point, with a search for lower electronic states, in the DFT code, 2 runs (212 atoms): 26 to 73 s each on one H100.", "RPBE single point, with a search for lower electronic states, in the DFT code (212 atoms): 26 s on one H200."]}